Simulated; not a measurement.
{"formula": "Bi2MgTiO6", "space_group": "R3", "property": "second-order optical susceptibility", "method": {"name": "r²SCAN perturbation theory to third order, for the electrons at low frequency with the ions held", "program": "The DFT code, with our own scripts for the figures over directions", "known_error": "In our tests on 17 crystals with gaps over 1.5 eV in r²SCAN, a main entry was typically 15% from the one measured with infrared light and at worst 3 times it, in NaNO₂, and small entries were far rougher."}, "notes": ["The response has local fields but no excitons, and keeps r²SCAN's own gap, which is about 3.4 eV on its k-mesh, though a mesh can miss the band edges.", "d is half of χ⁽²⁾, in Voigt's notation with x along a and z along c. Symmetry, and Kleinman's at low frequency, gives the entries that aren't listed, and all change sign in the inverted crystal.", "A powder's d is Kurtz and Perry's root mean square over orientations, which ignores phase matching. The largest d is a size, without its sign.", "Where a cation has a lone pair, as Pb, Bi and Sn can, r²SCAN can greatly overstate the polar distortion, as it did in PbTiO₃ and Sn₂P₂S₆.", "The tests that give the known error had no compound of Bi.", "The values leave out spin–orbit coupling.", "The remaining notes are on the crystal's structure and ground state.", "With spin–orbit coupling a gap in r²SCAN is usually too narrow, so it needn't be nearer the real one than the gap without."], "values": {"powder_d_pm_per_V": 8.55, "largest_d_with_pump_and_harmonic_polarised_alike_pm_per_V": 11.0, "light_polarised_for_that_d": "at θ = 46° from z and φ = 12° from x", "d_pm_per_V": {"d33": -8.82, "d31": -6.55, "d11": -2.19, "d22": 1.53}, "refractive_indices_for_light_polarised": {"across c": 2.437, "along c": 2.329}, "miller_ratio_pm_per_V": 0.079}, "structure": {"cell": {"a": 5.589, "c": 13.98}, "sites": [["Bi", "3a", 0, 0, 0], ["Bi", "3a", 0, 0, 0.493], ["Mg", "3a", 0, 0, 0.7162], ["Ti", "3a", 0, 0, 0.2173], ["O", "9b", 0.1041, 0.3623, 0.7821], ["O", "9b", 0.1108, 0.7722, 0.2795]], "relaxed_in": "r²SCAN", "starting_structure": "a calculated one from the Materials Project"}, "ground_state": {"method": "r²SCAN", "program": "dft", "energy_above_hull_meV_per_atom": 14, "magnetic_order": "none"}, "notes_on_the_results": {"notes": ["Miller's ratio is the powder's d over the cube of the mean linear susceptibility. The run bounds its own numerical error at 0.03 pm/V in an entry of d.", "The remaining notes are on the crystal's structure and ground state.", "Without spin–orbit coupling, a wide gap in r²SCAN of an oxide of Bi is typically within about 10% of the measured edge of absorption."]}, "run_times": {"this_property": ["r²SCAN DFPT Raman tensors and χ⁽²⁾ with their ground state (10 atoms, 3×3×3 k-mesh, 6×6×6 k-mesh for the density and further k-points of its own for the field's response): 48 s on 16 vCPUs (Intel Xeon)."]}}